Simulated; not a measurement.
{"formula": "Pu2H4Se", "space_group": "R-3m", "property": "band gap", "method": {"name": "HSE06, without phonons or spin–orbit coupling", "program": "dft", "known_error": "We have no test on such magnets, and in our tests on four magnetic dioxides of actinides HSE06 missed the measured gap by 0.3 eV on average."}, "notes": ["Spin–orbit coupling, which is left out, splits the 5f bands of plutonium, and may change this gap markedly.", "HSE06's band edges were sought on its k-mesh, at points where the ground state's bands lie at or near their edges, and where its own levels pointed to a narrower gap. So a place that symmetry doesn't fix is usually taken from those bands, and is only rough.", "HSE06 with spin–orbit coupling isn't set up here for magnets.", "Coordinates of k are in the reciprocal axes of the conventional cell.", "The remaining notes are on the crystal's structure and ground state.", "A partly filled 5f shell has several states in r²SCAN, and a calculation can end in one that is up to 0.1 eV per atom above the lowest, with another gap and another ranking of the magnetic orders.", "r²SCAN puts the filled 5f levels of plutonium too high and the empty ones too low, so the real gap may be much wider than r²SCAN's.", "The ground state's two gaps alone don't show whether spin–orbit coupling has inverted the bands.", "r²SCAN can choose the wrong magnetic order, or give one to a crystal that really has none."], "caution": "Some of these results are doubtful; see the notes after them.", "structure": {"cell": {"a": 3.864, "c": 21.888}, "sites": [["Pu", "6c", 0, 0, 0.2415], ["H", "6c", 0, 0, 0.1368], ["H", "6c", 0, 0, 0.4349], ["Se", "3a", 0, 0, 0]], "relaxed_in": "r²SCAN", "starting_structure": "a calculated one from the Alexandria database"}, "values": {"band_gap_eV": 2.43, "gap_type": "indirect", "valence_top_at": "near k = (0.11, 0.11, 1)", "conduction_bottom_at": "Γ", "least_direct_gap_eV": 2.56, "least_direct_gap_at": "Γ", "band_gap_with_spin_orbit_eV": null}, "ground_state": {"method": "r²SCAN", "program": "dft", "energy_above_hull_meV_per_atom": 0, "band_gap_eV": 0.66, "band_gap_with_spin_orbit_eV": 0.29, "magnetic_order": "antiferromagnetic"}, "notes_on_the_results": {"notes": ["HSE06's state is the lower of two that were found with the d or f orbitals filled differently, by 99 meV per atom.", "The remaining notes are on the crystal's structure and ground state.", "The ground state's moments on plutonium are the spins alone, without the orbital moments that spin–orbit coupling brings. The real moments on plutonium, and their order, may be quite different, or they may vanish."]}, "run_times": {"this_property": ["HSE06 single point with band energies, 2 runs (7 atoms, 81 k-points, bands at 7 k-points, spin-polarised): 1.9 to 2.1 min each on 16 vCPUs (Intel Xeon).", "PBEsol+U single point, 5 runs (7 atoms, 32 k-points, spin-polarised): 7 to 45 s each on 4 vCPUs (Intel Xeon), summing to 2.2 min.", "PBEsol+U search for the lowest filling of the orbitals (7 atoms, 32 k-points, spin-polarised, light settings): 13 s on 4 vCPUs (Intel Xeon).", "Together these used 75 vCPU-minutes."]}}